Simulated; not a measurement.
{"material": "Ag₃Sn with Co on 9 of 18 Ag sites and Pb on 2 of 6 Sn sites", "family": "alloyed compounds of solder joints and wire bonds", "design": {"compound": "Ag3Sn", "pad_additive": "Co", "pad_percent": 50, "solder_additive": "Pb", "solder_percent": 30}, "method": "r²SCAN with PAW at 550 eV and 0.25 eV of Methfessel–Paxton smearing, on a k-mesh that stands for a block about 54 Å wide (80 Å for cells of up to eight atoms). The cell and atoms are relaxed within their starting symmetry, from a measured structure or a listed one that a learned potential may have relaxed. Additives sit where the learned potential PET-MAD, by relaxing candidates, finds them lowest. The elements and rivals were relaxed beforehand in the same way. Where a crystal has no moments and its bands overlap by under 0.4 eV, its gap is given too, in r²SCAN and HSE06, without spin–orbit coupling.", "check_against_measurements": {"summary": "For plain compounds the change of volume passed its check against diffraction, where differences between two missed by 1.6 percentage points (root mean square, 106 crystals), or 2.1 for those of Fe and Co (19). So did an additive's effect on it in alloys without Fe or Co, missing by 0.8 in 10 series. The heat was compared with calorimetry on 52 crystals, and on 11 additions, whose effects it missed by 3.7 kJ for each mole of atoms, against a bar of 2.5, and the energy above rivals is unchecked.", "properties": {"change of volume": {"bar": "missed, with an error in an additive's effect of 1.01 percentage points in alloys with Fe or Co, the only ones that missed, against a bar of 1 and 1.7 for predicting no change", "least_change_taken_as_resolved": "2.2 percentage points"}, "heat of reaction": {"bar": "missed, with an error in a change of 11 kJ for each mole of atoms, against a bar of 8 and 27 for predicting no change", "least_change_taken_as_resolved": "11.1 kJ/mol of atoms"}}}, "no_result": "The electrons did not reach self-consistency.", "run_times": ["search of arrangements with the learned potential PET-MAD (24 atoms): 358 s on 16 vCPUs (AMD EPYC).", "a step, with no result: 2,071 s on 16 vCPUs (AMD EPYC)."]}